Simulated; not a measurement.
{"title": "Selective deposition: the packing of a layer of AcOH [acetic acid] on amorphous Al₂O₃ with 7.2 OH per nm²", "series": [{"series": "Selective deposition: a layer of AcOH [acetic acid] on each surface", "what_changes": "the surface"}, {"series": "Selective deposition: a layer of each inhibitor on amorphous Al₂O₃ with 7.2 OH per nm²", "what_changes": "the inhibitor"}], "layer": "a layer of C₂H₃O₂ from AcOH, held by O–Al bonds, in place of some of the face's OH", "equation": "AcOH + OH* → C₂H₃O₂* + H₂O", "notation": "A star marks what is bound to the surface.", "method": {"slab": "The slab was cut from a glass that the learned potential PET-MAD-S 1.6 quenched from the melt, and that r²SCAN+rVV10 relaxed to zero stress. Its lower part is held, and carries three split water molecules. That potential placed the water, and annealed the slab, and r²SCAN+rVV10 then chose among several forms. For this record DFT relaxed all but the 52 held atoms of the slab's 111 (Al₃₆H₁₄O₆₁), in a periodic cell of 10.36 by 10.70 Å at 90° (1.11 nm²) that is 30 Å high.", "dft": "Plane-wave PAW DFT, with a cutoff of 540 eV (around which the plane waves fade out), the Γ point alone, Gaussian smearing of 0.01 eV and a dipole correction. Each gas is one molecule in a box, at the same cutoff. Structures were converged on r²SCAN+rVV10's own forces, nearly always to 0.04 eV/Å, and to 0.1 unless a doubt says otherwise, by our optimiser, in which a learned potential only chooses the next point. Each energy is then a single point with a search for lower electronic states, magnetic ones included. The values in HSE06-D3(BJ), optB88-vdW, rev-vdW-DF2 and ωB97M-V are such single points on r²SCAN+rVV10's structures, and not those methods' own minima or saddles.", "form": "Its form is the product of a first reaction on the clean face: condensation of its O–H with the face's O–H group. Our rule on r²SCAN+rVV10's rates picked it as the likeliest to last, of the forms that were calculated.", "search": "Molecules were added one at a time, from 549 starts in all, which the potential PET-MAD (PET-MAD-S 1.6, learned from r²SCAN without spin), with D3(BJ) added, relaxed and ranked. In that search each took the lowest site that was left, and the earlier ones kept theirs, though DFT may have preferred other sites at each coverage. The best were also annealed from 450 K with a second learned potential. At each listed coverage DFT took a few steps from the best few of each search, and relaxed the lowest. A lower packing may exist.", "lower_forms": "In r²SCAN+rVV10, the search for a precursor's reactions on this layer found the cell with 5 molecules 0.50 eV lower, the cell with 6 molecules 0.34 eV lower and the layer with a hole 0.60 eV lower. In r²SCAN+rVV10, a start with one of the face's OH groups on another Al atom found the cell with 2 molecules 0.17 eV lower. DFT relaxed each such form, in which molecules or protons have moved, and perhaps some of the face's own atoms and bonds. The energies below are the lowest forms', but the structures, their other properties and the run times are the first search's."}, "known_errors": ["This method's transition states missed our check against measurements: r²SCAN+rVV10 put 18 of 19, mostly of small molecules on silicon and metals, lower against the gas than experiments do, and was off by 0.38 eV on average (76% of their mean size, or 3.7 decades in a rate at 250 °C), and rev-vdW-DF2 by 0.30 eV (59%). A second check judged r²SCAN+rVV10's mean errors by pass marks that we fixed beforehand. Its measurements are mostly of small molecules, and its desorptions mostly of weakly bound ones, near 200 K. The 55 free-energy barriers to desorption from metals were 22% off, mostly too high, which passes, but is no better than guessing one value for all (rev-vdW-DF2 was 30% off, mostly too low, and misses). Without Au and Ag r²SCAN+rVV10's error is 32%, which would miss. The 31 on bare oxides and graphite were 18% off, which passes (rev-vdW-DF2 was 29% off, and misses). The 20 prefactors of desorption were 1.5 decades off, mostly too high, which only just passes, but is no better than guessing one value for all. The 16 free-energy barriers to a first reaction on metals were 26% off, mostly too low, which misses (rev-vdW-DF2 was 26% off, mostly too low, and misses). The 14 free-energy barriers to a layer's decomposition on metals were 51% off, mostly too high, which misses, and is no better than guessing one value for all (rev-vdW-DF2 was 50% off, and misses). The worst was four times too high, in a perfect layer that left its fragments no free site, and 3 more layers gave no value. The 10 chances that a precursor reacts at a collision were 4.2 decades off, too high in 8, which misses, and is no better than guessing one value for all (rev-vdW-DF2 was 4.0 decades off, too high in 8, and misses). About half of those references are our estimates from the dose that saturates a face, whereas the calculation is for its best site. The 12 chances that H₂ or CH₄ reacts at a collision with a metal were 1.6 decades off, too high in 12, which passes (rev-vdW-DF2 was 1.0 decades off, too high in 10, and passes). The 43 full layers' densities were 27% off, which misses. On metals the outcome was right for 42 of 43 molecules that react on heating, and 18 of 27 that leave whole, which misses. Another 5 of its slowest cases hadn't ended. No rate was checked for a precursor of Mo, Ru or Hf, on a native oxide, or for any precursor on a layer.", "Of 30 random early layers that were searched again, twice as hard and from another seed, 28 (nine on conductors) were compared in r²SCAN+rVV10, as the other two had since been given another form. The full layer's count changed in 10 (36%), by one molecule in seven and by two in three, so its density is rough. At the same coverage the mean energy of adding moved by 0.05 eV on average (4% of its mean size), either way. The first molecule's moved by over 0.1 eV in five, and by 0.69 eV (32%) at most.", "This is one patch of 1.1 nm² of one glass, whose sites differ from each other and from other patches'.", "Every molecule takes one form, that of the first on the clean face, and counts only if it lies about as close to the face as that. Later reactions, such as further bonds to the face or cross-links, are left out, as are the barriers to adding each molecule. The cell holds a whole number of molecules, so the density comes in steps of 0.90 per nm². A real layer has disorder and gaps that so small a cell can't show.", "Energies are electronic ones, extrapolated to no smearing, with no zero-point, thermal or entropy terms and no spin–orbit coupling. They hold for this slab and coverage, and the slab's size wasn't varied for this case.", "These are calculated steps on ideal slabs, and no forecast of whether or where a film grows, even where the methods agree. A rule that we built on such steps called 22 of 50 published cases of selective deposition rightly (44%), where always saying “no selectivity” gets 25.", "The Al₂O₃ slab isn't in its lowest form. The values here count from the slab as it was prepared, unless they say otherwise."], "coverages": {"about": "An energy of adding is the equation's, for each molecule that was added since the row before, and is negative where that is favourable. Heights are those of each molecule's top atom above the clean face's four highest heavy atoms. The hidden share and the widest opening (a circle's diameter) are of the molecules' van der Waals spheres, seen from straight above. The spacing is the mean distance to the nearest molecule's foot. Charges are Bader's, for each molecule's largest fragment. All but the energies are r²SCAN+rVV10's.", "in_order": [{"molecules": 0, "per_nm2": 0.0, "protons_on_the_face": {"O–H": 8}, "dipole_e_Å": -0.24, "levels_from_the_vacuum_eV": {"highest_filled": -6.73, "lowest_empty": -2.13}}, {"molecules": 1, "per_nm2": 0.9, "energy_of_adding_eV": {"r²SCAN+rVV10": -0.81, "rev-vdW-DF2": -0.65, "optB88-vdW": -0.74, "HSE06-D3(BJ)": -0.77, "ωB97M-V": -0.88}, "bonds_to_the_face": {"O–Al": {"for_each_molecule": 2.0, "mean_Å": 1.99}}, "heights_Å": [2.2], "spacing_Å": 10.4, "hidden_share": 0.16, "widest_opening_Å": 9.4, "charge_e": -0.9, "protons_on_the_face": {"O–H": 7}, "dipole_e_Å": 0.16, "levels_from_the_vacuum_eV": {"highest_filled": -6.09, "lowest_empty": -1.55}}, {"molecules": 2, "per_nm2": 1.8, "bonds_to_the_face": {"O–Al": {"for_each_molecule": 1.5, "mean_Å": 2.0}}, "hydrogen_bonds": {"the face's O–H to its O": {"for_each_molecule": 1.5, "mean_Å": 2.0}}, "heights_Å": [2.0, 3.1], "spacing_Å": 4.5, "hidden_share": 0.31, "widest_opening_Å": 6.5, "charge_e": -0.86, "protons_on_the_face": {"O–H": 6}, "dipole_e_Å": 0.1, "levels_from_the_vacuum_eV": {"highest_filled": -6.21, "lowest_empty": -1.61}}, {"molecules": 3, "per_nm2": 2.7, "bonds_to_the_face": {"O–Al": {"for_each_molecule": 1.7, "mean_Å": 1.94}}, "hydrogen_bonds": {"the face's O–H to its O": {"for_each_molecule": 0.7, "mean_Å": 1.9}}, "heights_Å": [1.7, 2.1, 3.2], "spacing_Å": 4.7, "hidden_share": 0.49, "charge_e": -0.88, "protons_on_the_face": {"O–H": 5}, "dipole_e_Å": 0.37, "levels_from_the_vacuum_eV": {"highest_filled": -5.8, "lowest_empty": -1.18}}, {"molecules": 4, "per_nm2": 3.6, "bonds_to_the_face": {"O–Al": {"for_each_molecule": 1.5, "mean_Å": 1.9}}, "hydrogen_bonds": {"the face's O–H to its O": {"for_each_molecule": 0.8, "mean_Å": 1.82}}, "heights_Å": [1.7, 2.1, 2.5, 3.1], "spacing_Å": 4.1, "hidden_share": 0.66, "widest_opening_Å": 3.1, "charge_e": -0.87, "protons_on_the_face": {"O–H": 4}, "dipole_e_Å": 0.16, "levels_from_the_vacuum_eV": {"highest_filled": -6.15, "lowest_empty": -1.5}}, {"molecules": 5, "per_nm2": 4.5, "energy_of_adding": "In r²SCAN+rVV10 it's +0.39 eV between the first search's packings, and -0.11 between the lowest forms found. What lowered one of the two cells may lower the other too, so it probably lies between those.", "bonds_to_the_face": {"O–Al": {"for_each_molecule": 1.6, "mean_Å": 1.88}, "C–Al": {"for_each_molecule": 0.2, "mean_Å": 2.41}}, "hydrogen_bonds": {"the face's O–H to its O": {"for_each_molecule": 0.4, "mean_Å": 1.73}}, "heights_Å": [1.3, 1.5, 2.4, 3.4, 3.4], "spacing_Å": 3.9, "hidden_share": 0.76, "widest_opening_Å": 2.6, "charge_e": -0.87, "protons_on_the_face": {"O–H": 3}, "dipole_e_Å": 0.17, "levels_from_the_vacuum_eV": {"highest_filled": -6.15, "lowest_empty": -1.43}}, {"molecules": 6, "is": "the full layer", "bonds_to_the_face": {"O–Al": {"for_each_molecule": 1.7, "mean_Å": 1.9}}, "hydrogen_bonds": {"the face's O–H to its O": {"for_each_molecule": 0.3, "mean_Å": 1.66}}, "heights_Å": [1.3, 1.6, 2.9, 3.1, 3.3, 4.1], "spacing_Å": 3.4, "hidden_share": 0.86, "widest_opening_Å": 1.9, "charge_e": -0.87, "protons_on_the_face": {"O–H": 2}, "dipole_e_Å": 0.27, "levels_from_the_vacuum_eV": {"highest_filled": -5.97, "lowest_empty": -1.39}}, {"molecules": 7, "per_nm2": 6.3, "is": "one more than the full layer", "energy_of_adding": "In r²SCAN+rVV10 it's +0.32 eV between the first search's packings, and +0.67 between the lowest forms found. What lowered one of the two cells may lower the other too, so it probably lies between those.", "bonds_to_the_face": {"O–Al": {"for_each_molecule": 1.7, "mean_Å": 1.89}}, "hydrogen_bonds": {"the face's O–H to its O": {"for_each_molecule": 0.1, "mean_Å": 1.67}}, "heights_Å": [1.2, 1.5, 1.6, 2.7, 3.0, 3.2, 3.4], "spacing_Å": 3.1, "hidden_share": 0.9, "widest_opening_Å": 2.2, "charge_e": -0.88, "protons_on_the_face": {"O–H": 1}, "dipole_e_Å": 0.26, "levels_from_the_vacuum_eV": {"highest_filled": -5.8, "lowest_empty": -1.39}}]}, "full_layer": {"criterion": "By our own criterion the layer is full once further molecules would each gain over 1.1 eV less than the first, on average. That includes 0.1 eV, as its first molecule lies deeper than in the separate calculation on the clean face. The rest is, roughly and within bounds of our own, how much more weakly a molecule could bind and still be taken up and stay at 200 °C.", "molecules": 6, "count_by_each_method_among_the_listed_coverages": {"r²SCAN+rVV10": 5, "rev-vdW-DF2": 6, "optB88-vdW": 6, "HSE06-D3(BJ)": 6, "ωB97M-V": 6}}, "values": [{"quantity": "the energy of adding the first molecule", "eV": {"r²SCAN+rVV10": -0.81, "rev-vdW-DF2": -0.65, "optB88-vdW": -0.74, "HSE06-D3(BJ)": -0.77, "ωB97M-V": -0.88}, "agreement": "The slab's 5 methods with dispersion agree on the sign, and span 0.23 eV, or 28% of r²SCAN+rVV10's value."}, {"quantity": "the mean energy of adding a molecule, up to the full layer", "eV": {"r²SCAN+rVV10": -0.39, "rev-vdW-DF2": -0.33, "optB88-vdW": -0.44, "HSE06-D3(BJ)": -0.38, "ωB97M-V": -0.44}, "agreement": "The slab's 5 methods with dispersion agree on the sign, and span 0.11 eV, or 28% of r²SCAN+rVV10's value."}], "structure": {"about": "The full layer as r²SCAN+rVV10 relaxed it, in Å, without the hydrogens on carbon. The vacuum lies along +z.", "cell_in_the_plane": [[10.36, 0.0], [-0.07, 10.7]], "molecules": ["C 11.32 3.20 19.17; C 11.84 3.32 17.77; O 11.18 2.74 16.84; O 12.89 3.94 17.52", "C 1.20 7.25 17.57; C 1.36 8.00 16.29; O 2.48 8.57 16.08; O 0.43 8.08 15.46", "C 6.71 5.43 19.97; C 7.53 5.31 18.71; O 6.81 5.14 17.62; O 8.74 5.41 18.71", "C 8.65 8.64 19.21; C 9.03 9.53 18.07; O 8.46 9.21 16.91; O 9.76 10.50 18.19", "C 3.70 10.59 17.50; C 3.64 11.03 16.08; O 4.13 10.25 15.12; O 3.23 12.15 15.82", "C 6.84 2.05 18.97; C 7.63 1.77 17.73; O 8.65 2.45 17.49; O 7.21 0.84 16.97"], "atoms_of_the_face_that_they_are_bonded_to": "Al 3.56 2.53 14.09; Al 3.65 8.36 14.69; Al 9.70 2.61 15.88; Al 5.67 0.48 13.93; Al 8.14 10.59 15.78; Al 9.68 6.99 14.41; Al 7.54 5.18 16.00"}, "notes_on_the_results": {"doubts": ["At 200 °C, with the inhibitor at 100 Pa and what it gives off at 0.1 Pa, this layer's free energy is up to 0.5 eV a cell above that of a layer of 4 molecules, by r²SCAN+rVV10 and a lone molecule's thermal terms. So it would fill only with more of the inhibitor, or less of that gas."]}, "run_times": ["search for a layer's packing with the learned potential PET-MAD and D3(BJ), 8 runs (118 to 167 atoms): 419 to 780 s each on 32 vCPUs (AMD EPYC).", "r²SCAN+rVV10 relaxation, with the learned potential PET-MAD choosing the steps, 3 runs (111 to 136 atoms): 24 to 77 s each on 16 vCPUs (AMD EPYC).", "r²SCAN+rVV10 single point, with a search for lower electronic states, 11 runs (111 to 151 atoms): 33 to 76 s each on 16 vCPUs (AMD EPYC).", "anneals by molecular dynamics, and relaxations with a learned potential, and not DFT, 8 runs (116 to 151 atoms): 164 to 255 s each on one shared H100.", "r²SCAN+rVV10 start of a relaxation, with the learned potential PET-MAD choosing the steps, 40 runs (116 to 151 atoms): 40 to 158 s each on 16 vCPUs (AMD EPYC, Intel Xeon).", "r²SCAN+rVV10 relaxation of a molecule in the DFT code, with the learned potential PET-MAD choosing the steps, 2 runs (3 to 8 atoms): 22 to 28 s each on 8 vCPUs (AMD EPYC).", "r²SCAN+rVV10 single point of a molecule in the DFT code, with a search for lower electronic states, 2 runs (3 to 8 atoms): 24 to 28 s each on 8 vCPUs (AMD EPYC).", "search for a layer's weakest molecule with the learned potential PET-MAD and D3(BJ) (153 atoms): 188 s on 16 vCPUs (AMD EPYC).", "rev-vdW-DF2 single point, with a search for lower electronic states, 9 runs (111 to 146 atoms): 30 to 52 s each on 16 vCPUs (AMD EPYC).", "optB88-vdW single point, with a search for lower electronic states, 9 runs (111 to 146 atoms): 28 to 55 s each on 16 vCPUs (AMD EPYC).", "HSE06-D3(BJ) single point, with a search for lower electronic states, 4 runs (111 to 146 atoms): 16 to 22 s each on one H200.", "ωB97M-V single point, with a search for lower electronic states, 4 runs (111 to 141 atoms): 22 to 33 s each on one H200.", "HSE06-D3(BJ) single point, with a search for lower electronic states, 5 runs (116 to 141 atoms): 12 to 26 s each on one H100.", "ωB97M-V single point, with a search for lower electronic states, 5 runs (116 to 146 atoms): 21 to 32 s each on one H100.", "rev-vdW-DF2 single point of a molecule in the DFT code, with a search for lower electronic states, 2 runs (3 to 8 atoms): 15 to 18 s each on 8 vCPUs (AMD EPYC).", "optB88-vdW single point of a molecule in the DFT code, with a search for lower electronic states, 2 runs (3 to 8 atoms): 16 to 20 s each on 8 vCPUs (AMD EPYC).", "HSE06-D3(BJ) single point of a molecule in the DFT code, with a search for lower electronic states, 2 runs (3 to 8 atoms): 19 s each on 8 vCPUs (AMD EPYC).", "ωB97M-V single point of a molecule in the DFT code, with a search for lower electronic states, 2 runs (3 to 8 atoms): 56 to 58 s each on 8 vCPUs (AMD EPYC)."]}